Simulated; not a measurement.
{"what": "One Xe atom of 6.8 eV hits bare Pt(111), at 45° from the normal, as an ion from a plasma would", "aimed_at": "point 6 of an evenly scattered sequence, travelling at 107° from the x axis", "series": "Other records change one of the energy, the projectile, the angle, the aim and the surface.", "method": "Born–Oppenheimer dynamics on r²SCAN forces from plane-wave PAW DFT in VASP, at a cutoff of 400 eV, with the PAW files Pt and Xe_GW, the Γ point, Gaussian smearing of 0.2 eV and no dipole correction. Our script moved the atoms by velocity Verlet, with a varying time step. The slab was relaxed in r²SCAN, to forces of 0.02 eV/Å, and starts at rest, with no thermal or zero-point motion. The Xe arrives as a neutral atom with 6.8 eV far from the surface, and stands for an ion that has been neutralised on its way in. The atoms at the slab's back are on weak springs, with friction and a mass of at least 16 daltons, so that they take up the shock as a deep solid would. Atoms over 5.5 Å to the side of the first contact have a weaker friction, which takes up what would have spread sideways, unless the projectile has touched them or they're off their sites. Spin-polarised states are tried as atoms come loose, but only for H and for those with two or more unpaired electrons when free, and not always for fast ones, which can be taken out from 1 Å beyond a bond's length. If a trial's state is lower, and the atom or group that gains the moment is loose, that gets the difference back as motion, having been pulled back by too high a state. Otherwise the difference is lost. Whatever comes clear of the slab is taken out of the cell, and its energy is corrected for the rest of its way by calculating it and the slab apart. The run ends 60 fs after the last atom had 1 eV or was on its way out, or at a limit of time or steps. It goes on for up to 510 fs after the hardest collision while a halogen, or a projectile heavier than He, is driven in and most of the energy is potential, since it may then rebound. If a bond has changed, an atom other than H is over 2 Å from its place, or the slab has gained or lost an atom, it's then relaxed with its back held, which is a sudden quench.", "surface": "The slab was cut from the bulk crystal, with 5 atomic layers. The lowest 2 are held at the bulk's places. For this impact it was repeated sideways, to 2.33 times the area. The cell is Pt₁₄₀, over 187 Å², and 9.0 Å thick. Here only 28 atoms count as its back, and the rest are free.", "known_errors": "This is one trajectory, and no yield or mean. The first collision changes smoothly with the aim and the energy, but what leaves and what damage stays can change wholly with a shift of a few tenths of an Å, as a real surface's vibrations would bring. The surface is undamaged, where one under a plasma is soon disordered. The electrons stay in their ground state, so an ion's neutralisation energy and any heating of the electrons are left out. The usual cells' sizes and frictions were tested with the learned potential NEP89 and a ZBL repulsion, on 780 impacts of Ar at 25 to 75 eV on 13 surfaces, against cells of about 800 to 1,500 atoms, which for the amorphous ones were wider but no deeper. The projectile's fate was the same in 97%, and the energy that it kept differed by a mean 0.4% of the impact's. Where either cell lost an atom off its top, both lost as many in about 70%. The counts of broken bonds differed by 28% of their mean. In r²SCAN this method passed our check against measured scattering and trapping of noble gases on Pt and W, which doesn't test damage or sputtering. For Xe of 4 to 14 eV on Pt(111), the 89 of 96 trajectories that left at the measured angles lost a mean 47% of their energy, against 53% measured at 800 K (Rettner, Barker and Bethune, Phys. Rev. Lett. 67, 2183 (1991), read off a later replot). Their mean error was 11% of the loss, and 34% of its larger changes, of which 94% had the right sign. That met the mark that we had set beforehand. Of He atoms of 8, 15 and 25 eV on W(100), in a narrower cell of 64 atoms with the c(2×2) reconstruction, 0 of 32, 4 of 32, 9 of 32 weren't reflected, which a thin slab and a short run overstate, against 1%, 6%, 20% measured (van Gorkum and Kornelsen, Radiat. Eff. 52, 25 (1980)). That met the mark that we had set beforehand.", "depths": "Depths count down from the host's top, which is the highest atom of its own elements in the slab at rest, outside any loose molecule, and are negative above that. Bonds are judged by distance.", "first_atoms_near_the_line_of_flight_in_r²SCAN": [{"atom": "Pt", "depth_Å": 0.0, "off_the_line_by_Å": 1.61, "bonded_to": "9 Pt", "its_shortest_bond_Å": 2.77, "Bader_charge_e": -0.05}, {"atom": "Pt", "depth_Å": 0.0, "off_the_line_by_Å": 0.84, "bonded_to": "9 Pt", "its_shortest_bond_Å": 2.77, "Bader_charge_e": -0.05}, {"atom": "Pt", "depth_Å": 0.0, "off_the_line_by_Å": 1.92, "bonded_to": "9 Pt", "its_shortest_bond_Å": 2.77, "Bader_charge_e": -0.05}, {"atom": "Pt", "depth_Å": 2.33, "off_the_line_by_Å": 0.52, "bonded_to": "12 Pt", "its_shortest_bond_Å": 2.77, "Bader_charge_e": 0.04}], "outcome_in_r²SCAN": "The Xe is reflected, and keeps 4.62 eV (67.9% of its energy). Nothing else leaves within 440 fs. No bond is left broken or new.", "the_trajectory_in_r²SCAN": {"fs": 440, "steps": 92, "the_projectile's_greatest_depth_Å": -2.05, "its_closest_approaches_Å": {"Pt": 2.19}, "what_came_clear": [{"what": "Xe", "through": "the top", "clear_after_fs": 380, "kinetic_energy_far_away_eV": 4.62, "degrees_from_the_normal": 64, "turned_by_degrees": 71, "cost_of_the_rest_of_its_way_when_taken_out_eV": 0.03}], "greatest_kinetic_energy_of_one_of_the_slab's_atoms_eV": {"Pt": {"in_the_trajectory": 1.21, "from_a_head-on_collision_of_two_free_atoms": 6.54}}, "where_the_energy_is_at_the_end_eV": {"the_motion_of_all_that_left": 4.62, "the_motion_of_all_that_stayed": 0.72, "potential_energy": 0.99, "taken_up_by_friction": 0.45, "lost_by_the_total's_error": 0.03}, "some_steps": {"columns": ["fs", "the projectile's depth, Å", "its kinetic energy, eV", "its nearest atom, Å", "the slab's kinetic energy, eV", "the potential energy, eV"], "rows": [[1.3, -4.34, 6.86, "Pt 4.46", 0.0, -0.06], [24.0, -3.83, 6.9, "Pt 4.07", 0.0, -0.1], [44.4, -3.37, 6.91, "Pt 3.54", 0.0, -0.11], [64.9, -2.91, 6.83, "Pt 2.98", 0.0, -0.04], [85.6, -2.46, 6.3, "Pt 2.46", 0.01, 0.47], [108.6, -2.1, 4.05, "Pt 2.19", 0.52, 2.23], [135.5, -2.08, 4.15, "Pt 2.62", 1.28, 1.34], [186.9, -2.48, 4.61, "Pt 2.75", 0.86, 1.3], [236.4, -3.04, 4.74, "Pt 3.36", 0.78, 1.22], [310.3, -3.93, 4.72, "Pt 4.17", 1.04, 0.9], [359.8, -4.52, 4.67, "Pt 4.63", 0.97, 0.89], [403.7, null, null, null, 0.89, 0.9]]}}, "the_hardest_collision": {"about": "The step with the greatest force on the projectile, before anything had left. Its potential energy counts from the slab at rest and the projectile far away, and is a single point in each method on r²SCAN's structures. ", "fs": 108.6, "depth_Å": -2.1, "nearest_atom": "Pt", "distance_Å": 2.19, "r²SCAN_force_eV_per_Å": 10.3, "the_projectile's_kinetic_energy_eV": 4.05, "potential_energy_eV": {"r²SCAN": 2.27, "r²SCAN+rVV10": 1.92, "PBEsol": 1.81, "RPBE": 2.98}, "the_methods'_spread": "1.17 eV, which is 17% of the impact's energy"}, "starting_structure": {"about": "36 atoms at and beneath the first contact, relaxed in r²SCAN. All places are in Cartesian Å, with x and y from the aim, and z from the host's top. The line of flight crosses x = y = 0 at z = 2.00.", "cell": [[14.422, 2.776, 0.0], [-9.615, 11.102, 0.0], [0.0, 0.0, 23.0]], "atoms": ["Pt 0.06 -0.27 0.00", "Pt 0.06 -3.05 0.00", "Pt 2.47 -1.66 0.00", "Pt -2.34 1.11 0.00", "Pt 2.47 -4.44 0.00", "Pt 2.47 3.89 0.00", "Pt -4.74 -3.05 0.00", "Pt -2.34 3.89 0.00", "Pt -2.34 -1.66 0.00", "Pt 2.47 1.11 0.00", "Pt 0.06 2.50 0.00", "Pt -2.34 -4.44 0.00", "Pt 4.87 -0.27 0.00", "Pt 0.06 -5.83 0.00", "Pt 4.87 -3.05 0.00", "Pt -4.74 -0.28 0.00", "Pt -0.74 -1.66 -2.33", "Pt 1.67 -0.27 -2.33", "Pt 1.67 -3.05 -2.33", "Pt -0.74 1.12 -2.33", "Pt -0.74 -4.44 -2.33", "Pt -3.14 -0.27 -2.33", "Pt 4.07 -1.66 -2.33", "Pt 1.67 2.50 -2.33", "Pt -3.14 -3.05 -2.33", "Pt 4.07 1.12 -2.33", "Pt 1.67 -5.82 -2.33", "Pt -3.14 2.50 -2.33", "Pt 4.07 -4.43 -2.33", "Pt -0.74 3.89 -2.33", "Pt 0.87 -1.66 -4.62", "Pt -1.54 -0.27 -4.62", "Pt 0.87 1.12 -4.62", "Pt -1.54 -3.04 -4.63", "Pt 3.27 -0.27 -4.62", "Pt 0.87 -4.43 -4.62"]}, "run_times": ["r²SCAN relaxation in VASP (140 atoms): 4,048 s on 32 vCPUs (AMD EPYC).", "single points of a free atom or molecule in VASP, in several spin states (r²SCAN) (1 atoms): 139 s on 16 vCPUs (AMD EPYC).", "a leg of a r²SCAN trajectory in VASP (141 atoms): 10,384 s on 32 vCPUs (AMD EPYC).", "single points in VASP (r²SCAN, r²SCAN+rVV10, PBEsol, RPBE), 2 runs (140 to 141 atoms): 1,139 to 1,236 s each on 32 vCPUs (AMD EPYC, Intel Xeon).", "single points of a free atom or molecule in VASP, in several spin states (r²SCAN, r²SCAN+rVV10, PBEsol, RPBE) (1 atoms): 111 s on 16 vCPUs (AMD EPYC).", "r²SCAN single point in VASP, with Bader's charges by critic2 (140 atoms): 1,088 s on 32 vCPUs (Intel Xeon)."]}